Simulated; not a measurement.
{"material": "amorphous Sn₄₁Al₂₆In₁₈Zn₁₅ oxide", "nominal_atomic_percent": {"Al": 9.89, "In": 6.84, "O": 61.98, "Sn": 15.59, "Zn": 5.7}, "how_its_cells_were_made": "The learned potential PET-MAD-S 1.6 cooled 6 melts of about 100 atoms (starting temperature 3400 to 3900 K) at 75 to 87 K/ps, with its pressure corrected to DFT's, to 45% of their starting temperature, and then to 300 K in a few ps. VASP, in r²SCAN+rVV10 without spin, then relaxed each glass's atoms and volume at 0 K. Springs kept the hot anions from pairing. So fast a quench leaves more disorder than a real glass has, and the composition may really crystallise or unmix.", "cell": "Number 4 of 6. One cell's values scatter about the glass's.", "atoms_in_the_cell": {"Al": 9, "In": 7, "O": 60, "Sn": 15, "Zn": 6}, "structure": {"method": "A learned potential's quench, last relaxed in r²SCAN+rVV10 by our DFT code.", "cubic_cell_side_angstrom": 10.562, "positions_angstrom": {"Al": [[2.69, 1.81, 4.9], [10.06, 10.31, 3.26], [2.17, 5.46, 4.55], [8.66, 6.99, 6.91], [3.31, 0.88, 8.72], [0.42, 8.47, 4.99], [8.4, 1.93, 9.1], [0.77, 4.98, 10.21], [5.93, 8.03, 7.82]], "In": [[2.3, 10.44, 2.25], [7.23, 2.19, 4.88], [2.22, 3.68, 7.41], [0.58, 1.49, 10.17], [10.07, 0.78, 6.91], [1.15, 7.19, 7.9], [2.9, 8.25, 10.21]], "O": [[9.63, 9.97, 5.21], [6.04, 3.8, 4.18], [9.12, 1.49, 0.1], [3.72, 5.71, 5.35], [1.12, 9.79, 3.92], [7.73, 3.37, 1.81], [2.07, 2.06, 8.66], [4.11, 8.56, 4.04], [3.62, 0.4, 4.46], [3.39, 10.18, 9.96], [7.41, 8.19, 6.95], [3.49, 3.02, 5.83], [4.77, 8.19, 6.49], [6.64, 1.1, 0.36], [2.49, 5.04, 2.85], [0.3, 10.14, 1.51], [0.92, 8.05, 9.88], [0.32, 6.03, 1.1], [8.91, 8.21, 0.39], [1.34, 6.98, 4.41], [9.91, 2.49, 8.33], [7.76, 5.99, 2.1], [0.1, 10.51, 8.72], [4.58, 3.29, 1.59], [1.91, 2.44, 3.42], [9.17, 4.99, 10.1], [8.38, 5.33, 7.43], [6.13, 8.97, 1.51], [5.83, 9.51, 8.81], [3.83, 0.23, 7.15], [6.04, 6.53, 8.75], [6.35, 0.08, 5.54], [9.89, 4.45, 3.41], [6.32, 5.85, 5.95], [5.93, 4.81, 0.08], [6.14, 2.6, 6.61], [9.12, 2.63, 5.7], [9.62, 7.28, 5.51], [6.79, 8.37, 3.99], [1.56, 8.75, 6.43], [1.13, 1.61, 5.76], [4.32, 0.06, 1.89], [9.69, 1.55, 3.17], [4.92, 1.52, 9.08], [7.91, 0.69, 7.91], [0.86, 5.04, 8.38], [2.25, 8.27, 1.73], [4.29, 6.99, 0.43], [4.2, 4.38, 7.97], [7.18, 3.16, 9.1], [0.44, 3.54, 0.74], [2.6, 4.71, 10.46], [2.26, 1.58, 0.88], [6.56, 1.2, 3.18], [9.75, 7.92, 2.99], [1.06, 4.39, 5.56], [3.14, 7.03, 8.49], [5.14, 6.23, 2.93], [9.74, 7.6, 8.09], [8.42, 10.03, 2.55]], "Sn": [[5.94, 0.74, 7.46], [5.49, 10.06, 3.44], [5.28, 7.03, 4.78], [0.1, 2.86, 4.39], [2.53, 3.43, 1.62], [0.25, 8.06, 1.24], [8.06, 1.31, 1.78], [7.83, 8.08, 2.1], [9.3, 4.68, 1.51], [5.33, 10.21, 0.13], [4.26, 5.63, 9.55], [6.05, 4.57, 2.29], [7.43, 5.11, 9.2], [5.09, 4.25, 6.04], [3.32, 9.4, 5.77]], "Zn": [[3.37, 6.7, 2.17], [5.62, 2.78, 10.42], [9.76, 4.05, 7.27], [7.84, 9.31, 5.44], [9.62, 9.05, 9.33], [10.07, 6.21, 4.02]]}}, "density": {"method": "The volume that VASP's r²SCAN+rVV10 gave after the learned potential's quench.", "known_error": "It was 4% from the measured density (root mean square) in 45 oxide glasses and dense films.", "g_per_cm3": 5.89}, "thermal_conductivity": {"method": "Calculated by the harmonic theory of Allen and Feldman, in r²SCAN+rVV10 without spin, by our plane-wave PAW DFT code. That relaxed the cell's atoms again at its volume, to 0.003 eV/Å, and found its force constants by perturbation theory, at 500 eV and Γ. They were interpolated to 4×4×4 wavevectors, with the long-ranged forces of the Born charges. A mode's diffusivity sums its couplings to the others by the heat flux, and we gave that sum's delta function a Gaussian's standard deviation of 1.2 meV, which is four spacings of the lower half of the modes. The modes have Bose–Einstein statistics, and the structure is frozen at every temperature. Anharmonicity, the long free paths of sound waves, any electrons' heat and a film's interfaces are left out.", "known_error": "It usually reads low, and it failed its check on films. For about 55 bulk oxide glasses at room temperature, it gave a median 0.8 of the measured value, and 0.65 to 1.1 for eight in ten. About a quarter of those were measured as diffusivities, which we multiplied by our own heat capacities. For 19 oxide and nitride films the median was 0.8 too, but that range was 0.5 to 1.6, and it predicted the changes between one laboratory's films no better than assuming none. In–Zn and In–Ga–Zn oxides read 0.45 to 0.75, and no oxide of Hf or Zr could be checked. Other temperatures are nearly unchecked, and the cold values can be much lower still, as Si₃N₄'s was at 100 K.", "at_300_k_w_per_m_k": 0.804, "along_x_y_and_z_at_300_k_w_per_m_k": [0.806, 0.793, 0.813], "by_temperature_w_per_m_k": {"100 K": 0.423, "150 K": 0.573, "200 K": 0.679, "250 K": 0.752, "300 K": 0.804, "400 K": 0.868, "500 K": 0.904, "600 K": 0.925}}, "dielectric_response": {"method": "Perturbation theory in r²SCAN+rVV10 by our DFT code, on a shifted 2×2×2 mesh, with the ions' part from the harmonic modes at Γ. One soft mode can dominate that part in a cell.", "known_error": "These weren't themselves checked against measurements. In 356 oxide cells both constants were a median 2% above those of a method in VASP, whose static constant erred by about 25% against measured oxides. That one was 1.6 to 1.8 times too high for five of nine films with much La or Zr, and only 0.4 to 0.6 of the four highest measured constants, those of Nb₂O₅, SrTa₂O₆, LaLuO₃ and a bismuth borate.", "electronic_dielectric_constant": 3.98, "static_dielectric_constant": 14.1, "mean_born_charges_e": {"Al": 2.87, "In": 3.25, "O": -2.04, "Sn": 4.07, "Zn": 2.15}}, "run_times": ["r²SCAN+rVV10 relaxation, perturbation theory with a field and Allen–Feldman sums in our DFT code (97 atoms): 683 s on 16 vCPUs (AMD EPYC)."]}